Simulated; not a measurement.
{"material": "I4/mmm TiAl₃(101) on Fm-3m NdSb(100)", "family": "joints between two conductors", "design": {"substrate": "NdSb", "film": "TiAl3", "fit": 1}, "method": "One abrupt interface between two stoichiometric slabs in vacuum, at 0 K, with the film strained to the substrate. Indices are on the axes of each space group's standard setting. Each crystal was relaxed beforehand in r²SCAN+rVV10 in VASP. The learned potential PET-MAD ranked its faces and endings, and with D3 chose the arrangement, and but for magnetic metals and some other magnets set the film's thinning and inner displacements and each slab's far face, which DFT holds as they are. r²SCAN+rVV10 in our DFT code (PAW, 480 eV, dipole correction) relaxed up to 6 Å on each side of the interface, and the same atoms of each slab alone, for up to three pairs of endings. The values are those of the pair with the highest work of separation less the cost of its two cuts, which is the potential's less what the bare slabs gain in DFT.", "check_against_measurements": {"summary": "The works were compared with published values for 30 pairs. The 6 pairs of solid elements, whose values rest on estimated surface energies, were 0.27 J/m² off (root mean square), but the 24 of a metal on a carbide, nitride or boride, mostly measured as liquid drops and then raised by 28% (the median by which the solid metals' calculated surface energies exceed their liquids' measured surface tensions), were 1.3 J/m² too high on average, and their differences hardly beat predicting none (1.15 against 1.26 J/m²). The work functions of 41 faces, nearly all of elements, were 0.31 eV off, and 0.11 eV too low on average. Works between other compounds, and the distance, are unchecked. About a fifth of the library was added after this comparison: most of its magnets, ordered alloys and semimetals, every crystal of over 24 atoms, and those with Pr, Nd or a noble gas.", "properties": {"work of separation": {"bar": "missed, with an error in a change of 1.18 J/m², against a bar of 0.45 and 1.44 for predicting no change", "least_change_taken_as_resolved": "1.45 J/m²"}, "contact potential": {"bar": "missed, with an error in a change of 0.41 eV, against a bar of 0.30 and 0.82 for predicting no change", "least_change_taken_as_resolved": "0.45 eV"}}}, "warnings": ["The 4f electrons of Nd are held in the core, as for a trivalent atom, by pslibrary's PAW files with an added f projector that was set by agreement with VASP.", "Nothing tests how far the two crystals would react in time, or whether this interface could be grown. Other faces, endings or oxygen contents can give very different values."], "caution": "Some of these results are doubtful; see the notes after them.", "substrate": {"formula": "NdSb", "space_group": "Fm-3m", "lattice_lengths_A": [6.386, 6.386, 6.386], "face": "(100)", "cells_in_the_ending": 1, "outer_planes_before_relaxing": "NdSb, NdSb at 3.2 Å", "on_the_relaxed_bare_face": "each element's outermost atom lies at a depth of 0.0 Å for Sb and 0.2 Å for Nd", "bare_work_function_eV": 3.98}, "film": {"formula": "TiAl3", "space_group": "I4/mmm", "lattice_lengths_A": [3.816, 3.816, 8.548], "face": "(101)", "cells_in_the_ending": 1, "outer_planes_before_relaxing": "Al, Ti at 0.9 Å, Al at 1.7 Å, Al at 2.6 Å", "on_the_relaxed_bare_face": "each element's outermost atom lies at a depth of 0.0 Å for Al and 0.7 Å for Ti", "note": "The lattice lengths are the unstrained crystal's, and the bare levels the strained film's.", "bare_work_function_eV": 4.49}, "fit": "7 cells of TiAl₃(101) on 6 of NdSb(100), with [10-1] along [011], in 122.4 Å² and 160 atoms; the film is strained by +1.4% and −3.5% in the plane and +0.2% along its normal", "values": {"work_of_separation_J_per_m2": 1.67, "shortest_distance_across_A": 2.6, "contact_potential_eV": 0.51}, "standard_errors": {}, "definitions": {"work_of_separation_J_per_m2": "The energy to part the interface into two relaxed slabs, with the film still strained.", "shortest_distance_across_A": "The shortest distance between an atom of the substrate and one of the film.", "contact_potential_eV": "The film's work function less the substrate's, on the bare faces that join."}, "search": ["the learned potential PET-MAD, with D3's dispersion, relaxed 32 placings of 2 pairs of endings, and has a work of separation of 1.66 J/m² for this one", "NdSb ends, before relaxing and in one cell of its face, in NdSb, NdSb at 3.2 Å", "TiAl₃ ends, before relaxing and in one cell of its face, in Al, Ti at 0.9 Å, Al at 1.7 Å, Al at 2.6 Å", "the potential has no spin, and was given La in place of Nd"], "other_endings": ["in the same DFT with TiAl₃ ending in Al, Al at 0.9 Å, Ti at 1.7 Å, Al at 2.6 Å, which ranks 0.45 J/m² behind: contact potential +0.09 eV and work of separation 1.22 J/m², with a bare work function of 4.07 eV for TiAl₃ and Al–Sb nearest across (its joined cell's furthest atom, of Al, moved 0.52 Å)"], "bonding": "shortest distance across 2.60 Å (Al–Sb, the film's atom first); contacts within 1.17 times their covalent radii and 0.7 Å of both atoms' shortest: Al–Sb 4.1 per nm² at 2.60–2.86 Å, Al–Nd 8.2 per nm² at 2.96–3.65 Å, Ti–Sb 5.7 per nm² at 3.02–3.23 Å, Ti–Nd 3.3 per nm² at 3.59–3.66 Å", "structure": {"cell_A": [[-9.032, 0.0, 0.0], [-4.516, -13.548, 0.0], [0.0, 0.0, 38.4]], "symbols": "Nd Sb Nd Sb Nd Sb Nd Sb Nd Sb Nd Sb Nd Sb Nd Sb Nd Sb Nd Sb Nd Sb Nd Sb Nd Sb Nd Sb Nd Sb Nd Sb Nd Sb Nd Sb Nd Sb Nd Sb Nd Sb Nd Sb Nd Sb Nd Sb Al Al Ti Al Al Al Ti Al Al Al Ti Al Al Al Ti Al Al Al Ti Al Al Al Ti Al Al Al Ti Al Al Al Ti Al Al Al Ti Al Al Al Ti Al Al Al Ti Al Al Al Ti Al Al Al Ti Al Al Al Ti Al Al Al Ti Al Al Al Ti Al Al Al Ti Al Al Al Ti Al Al Al Ti Al Al Al Ti Al Al Al Ti Al Al Al Ti Al Al Al Ti Al Al Al Ti Al Al Al Ti Al Al Al Ti Al Al Al Ti Al Al Al Ti Al", "substrate_atoms": 48, "positions_from_the_learned_potential_A": [[-6.77, -6.76, 6.88], [-9.04, -9.02, 6.73], [-9.03, -9.02, 10.04], [-6.78, -6.76, 10.06], [-6.78, -6.77, 13.32], [-9.03, -9.03, 13.45], [-8.94, -9.21, 16.75], [-6.69, -6.87, 16.71], [-6.77, -2.24, 6.88], [-9.04, -4.5, 6.73], [-9.03, -4.5, 10.04], [-6.78, -2.25, 10.06], [-6.74, -2.27, 13.3], [-9.02, -4.5, 13.34], [-8.99, -4.77, 16.52], [-6.97, -2.28, 16.91], [-2.26, -6.76, 6.88], [-4.52, -9.02, 6.73], [-4.52, -9.02, 10.04], [-2.26, -6.76, 10.06], [-11.26, -6.76, 13.31], [-4.5, -9.05, 13.16], [-4.48, -8.98, 16.19], [-2.4, -6.74, 16.82], [-2.26, -2.24, 6.88], [-4.52, -4.5, 6.73], [-4.52, -4.5, 10.04], [-2.26, -2.25, 10.06], [-2.27, -2.26, 13.32], [-4.51, -4.52, 13.37], [-4.46, -4.25, 16.6], [-2.12, -2.18, 16.73], [-6.77, -11.27, 6.88], [-9.04, -13.53, 6.73], [-9.03, -13.54, 10.04], [-6.78, -11.28, 10.06], [-6.81, -11.29, 13.3], [-4.52, -0.0, 13.47], [-8.93, -13.45, 16.79], [-6.58, -11.31, 16.76], [-11.29, -11.27, 6.88], [-4.52, -13.53, 6.73], [-4.52, -13.54, 10.04], [-11.29, -11.28, 10.06], [-11.24, -11.29, 13.26], [-13.54, -13.53, 13.13], [-8.97, -0.03, 16.13], [-11.57, -11.3, 17.05], [-10.83, -13.3, 31.67], [-9.19, -11.37, 30.93], [-7.39, -13.31, 30.07], [-10.02, -13.3, 29.15], [-8.14, -11.37, 28.31], [-10.8, -11.37, 27.44], [-8.91, -13.3, 26.58], [-11.54, -13.31, 25.71], [-9.66, -11.37, 24.83], [-7.8, -13.3, 23.98], [-10.43, -13.3, 23.11], [-8.55, -11.37, 22.23], [-11.19, -11.38, 21.38], [-9.24, -13.33, 20.47], [-2.88, -1.7, 19.64], [-9.93, -11.36, 19.04], [-6.31, -11.37, 31.67], [-4.67, -9.43, 30.93], [-11.91, -11.37, 30.07], [-5.5, -11.37, 29.15], [-3.63, -9.43, 28.31], [-6.28, -9.43, 27.44], [-4.4, -11.37, 26.58], [-7.03, -11.37, 25.71], [-5.14, -9.43, 24.83], [-12.31, -11.37, 23.97], [-5.91, -11.37, 23.13], [-4.02, -9.44, 22.23], [-6.67, -9.43, 21.41], [-4.76, -11.38, 20.53], [-11.91, -13.29, 19.51], [-5.61, -9.5, 18.95], [-10.83, -9.43, 31.67], [-9.19, -7.5, 30.93], [-7.39, -9.43, 30.07], [-10.02, -9.43, 29.15], [-8.14, -7.5, 28.31], [-10.8, -7.5, 27.44], [-8.91, -9.43, 26.58], [-11.54, -9.44, 25.71], [-9.66, -7.5, 24.83], [-7.8, -9.43, 23.98], [-10.43, -9.43, 23.11], [-8.54, -7.49, 22.23], [-11.2, -7.51, 21.38], [-9.25, -9.4, 20.47], [-7.39, -11.36, 19.68], [-10.02, -7.42, 18.97], [-6.31, -7.5, 31.67], [-4.67, -5.56, 30.93], [-2.88, -7.5, 30.07], [-5.5, -7.5, 29.15], [-3.63, -5.56, 28.31], [-6.28, -5.56, 27.44], [-4.4, -7.5, 26.58], [-7.03, -7.5, 25.71], [-5.14, -5.56, 24.83], [-3.28, -7.5, 23.98], [-5.91, -7.5, 23.13], [-4.02, -5.58, 22.24], [-6.69, -5.56, 21.4], [-4.76, -7.52, 20.5], [-11.91, -9.46, 19.56], [-5.6, -5.64, 18.96], [-10.83, -5.56, 31.67], [-9.19, -3.63, 30.93], [-7.39, -5.56, 30.07], [-10.02, -5.56, 29.15], [-8.14, -3.63, 28.31], [-1.77, -3.63, 27.44], [-8.91, -5.56, 26.58], [-2.51, -5.56, 25.71], [-9.66, -3.63, 24.83], [-7.8, -5.56, 23.98], [-10.43, -5.56, 23.11], [-8.54, -3.61, 22.24], [-2.17, -3.62, 21.41], [-9.26, -5.52, 20.48], [-7.39, -7.49, 19.62], [-10.13, -3.54, 18.97], [-6.31, -3.63, 31.67], [-4.67, -1.69, 30.93], [-2.88, -3.63, 30.07], [-5.5, -3.63, 29.15], [-3.63, -1.69, 28.31], [-6.28, -1.69, 27.44], [-4.4, -3.63, 26.58], [-7.03, -3.63, 25.71], [-5.14, -1.69, 24.83], [-3.28, -3.63, 23.98], [-5.91, -3.63, 23.11], [-4.03, -1.7, 22.23], [-6.68, -1.68, 21.38], [-4.74, -3.67, 20.49], [-2.88, -5.59, 19.63], [-5.47, -1.76, 18.99], [-1.8, -1.69, 31.67], [-4.67, -13.3, 30.93], [-7.39, -1.69, 30.07], [-0.99, -1.69, 29.15], [-12.66, -13.3, 28.31], [-6.28, -13.3, 27.44], [-8.91, -1.69, 26.58], [-2.51, -1.69, 25.71], [-5.14, -13.3, 24.83], [-7.79, -1.69, 23.98], [-1.39, -1.69, 23.13], [-13.04, -13.3, 22.23], [-6.66, -13.31, 21.41], [-9.27, -1.66, 20.51], [-7.39, -3.59, 19.63], [-5.63, -13.26, 18.92]], "relaxed_positions_A": [[-6.77, -6.76, 6.88], [-9.04, -9.02, 6.73], [-9.03, -9.02, 10.04], [-6.78, -6.76, 10.06], [-6.78, -6.76, 13.27], [-9.04, -9.02, 13.34], [-8.91, -9.21, 16.66], [-6.75, -6.8, 16.55], [-6.77, -2.24, 6.88], [-9.04, -4.5, 6.73], [-9.03, -4.5, 10.04], [-6.78, -2.25, 10.06], [-6.74, -2.26, 13.25], [-9.02, -4.5, 13.22], [-9.03, -4.73, 16.32], [-6.98, -2.26, 16.71], [-2.26, -6.76, 6.88], [-4.52, -9.02, 6.73], [-4.52, -9.02, 10.04], [-2.26, -6.76, 10.06], [-11.27, -6.75, 13.26], [-4.5, -9.03, 13.12], [-4.55, -8.91, 16.11], [-2.4, -6.73, 16.65], [-2.26, -2.24, 6.88], [-4.52, -4.5, 6.73], [-4.52, -4.5, 10.04], [-2.26, -2.25, 10.06], [-2.27, -2.25, 13.27], [-4.51, -4.51, 13.26], [-4.49, -4.25, 16.43], [-2.17, -2.21, 16.54], [-6.77, -11.27, 6.88], [-9.04, -13.53, 6.73], [-9.03, -13.54, 10.04], [-6.78, -11.28, 10.06], [-6.81, -11.28, 13.27], [-4.52, 0.01, 13.35], [-8.89, -13.43, 16.69], [-6.59, -11.29, 16.56], [-11.29, -11.27, 6.88], [-4.52, -13.53, 6.73], [-4.52, -13.54, 10.04], [-11.29, -11.28, 10.06], [-11.24, -11.28, 13.25], [-13.52, -13.52, 13.09], [-9.07, -0.05, 16.06], [-11.58, -11.28, 16.79], [-10.85, -13.3, 31.54], [-9.21, -11.37, 30.8], [-7.41, -13.31, 29.94], [-10.04, -13.31, 29.02], [-8.16, -11.37, 28.18], [-10.81, -11.37, 27.31], [-8.93, -13.31, 26.45], [-11.56, -13.31, 25.58], [-9.68, -11.37, 24.7], [-7.81, -13.31, 23.84], [-10.44, -13.3, 22.94], [-8.56, -11.37, 22.07], [-11.21, -11.38, 21.19], [-9.25, -13.32, 20.28], [-2.86, -1.68, 19.43], [-9.96, -11.36, 18.82], [-6.33, -11.37, 31.54], [-4.69, -9.43, 30.8], [-11.93, -11.37, 29.94], [-5.52, -11.37, 29.02], [-3.64, -9.44, 28.18], [-6.3, -9.44, 27.31], [-4.42, -11.37, 26.45], [-7.04, -11.37, 25.58], [-5.16, -9.43, 24.7], [-12.32, -11.37, 23.84], [-5.93, -11.37, 22.98], [-4.04, -9.45, 22.09], [-6.71, -9.44, 21.26], [-4.78, -11.37, 20.42], [-11.92, -13.28, 19.31], [-5.59, -9.51, 18.82], [-10.85, -9.43, 31.54], [-9.21, -7.5, 30.8], [-7.41, -9.44, 29.94], [-10.04, -9.44, 29.02], [-8.16, -7.5, 28.18], [-10.81, -7.5, 27.31], [-8.93, -9.44, 26.45], [-11.56, -9.44, 25.58], [-9.68, -7.5, 24.7], [-7.81, -9.44, 23.84], [-10.44, -9.44, 22.94], [-8.56, -7.5, 22.08], [-11.23, -7.51, 21.21], [-9.25, -9.41, 20.28], [-7.38, -11.37, 19.47], [-10.01, -7.42, 18.81], [-6.33, -7.5, 31.54], [-4.69, -5.56, 30.8], [-2.9, -7.5, 29.94], [-5.52, -7.5, 29.02], [-3.64, -5.56, 28.18], [-6.3, -5.56, 27.31], [-4.42, -7.5, 26.45], [-7.04, -7.5, 25.58], [-5.16, -5.56, 24.7], [-3.29, -7.5, 23.84], [-5.93, -7.5, 22.97], [-4.05, -5.58, 22.08], [-6.73, -5.57, 21.23], [-4.78, -7.53, 20.39], [-11.92, -9.48, 19.35], [-5.56, -5.66, 18.81], [-10.85, -5.56, 31.54], [-9.21, -3.63, 30.8], [-7.41, -5.57, 29.94], [-10.04, -5.56, 29.02], [-8.16, -3.63, 28.18], [-1.78, -3.63, 27.31], [-8.93, -5.56, 26.45], [-2.53, -5.57, 25.58], [-9.68, -3.63, 24.7], [-7.81, -5.56, 23.84], [-10.45, -5.57, 22.95], [-8.56, -3.62, 22.08], [-2.21, -3.63, 21.24], [-9.28, -5.52, 20.35], [-7.38, -7.5, 19.42], [-10.09, -3.54, 18.81], [-6.33, -3.63, 31.54], [-4.69, -1.69, 30.8], [-2.9, -3.63, 29.94], [-5.52, -3.63, 29.02], [-3.64, -1.69, 28.18], [-6.3, -1.69, 27.31], [-4.42, -3.63, 26.45], [-7.04, -3.63, 25.58], [-5.16, -1.69, 24.7], [-3.29, -3.63, 23.84], [-5.93, -3.62, 22.95], [-4.05, -1.7, 22.08], [-6.71, -1.67, 21.2], [-4.76, -3.67, 20.33], [-2.88, -5.59, 19.41], [-5.47, -1.76, 18.81], [-1.81, -1.69, 31.54], [-4.69, -13.3, 30.8], [-7.41, -1.7, 29.94], [-1.0, -1.69, 29.02], [-12.68, -13.31, 28.18], [-6.3, -13.31, 27.31], [-8.93, -1.69, 26.45], [-2.53, -1.7, 25.58], [-5.16, -13.31, 24.7], [-7.8, -1.69, 23.84], [-1.41, -1.7, 22.98], [-13.07, -13.3, 22.09], [-6.71, -13.31, 21.26], [-9.3, -1.66, 20.4], [-7.41, -3.58, 19.41], [-5.58, -13.25, 18.83]], "largest_force_eV_per_A": 0.024}, "notes_on_the_results": {"warnings": ["NdSb has few states at its Fermi level, which its faces, strain or doping can therefore move, and it's calculated without spin–orbit coupling."]}, "run_times": ["structure search with the learned potential PET-MAD and D3 (160 atoms): 254 s on 16 vCPUs (AMD EPYC).", "r²SCAN+rVV10 relaxation of a slab in our DFT code, 5 runs (48 to 160 atoms): 82 to 396 s each on 16 vCPUs (AMD EPYC, Intel Xeon).", "r²SCAN+rVV10 single point of a slab in our DFT code, 2 runs (160 atoms): 359 to 578 s each on 60 vCPUs (AMD EPYC, Intel Xeon).", "r²SCAN+rVV10 single point of a slab in our DFT code, 3 runs (48 to 112 atoms): 73 to 269 s each on 16 vCPUs (AMD EPYC)."]}